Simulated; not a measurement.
{"formula": "La2Pd5Ag", "space_group": "I4/mmm", "property": "relaxed structure and formation energy", "method": {"name": "r²SCAN", "program": "dft", "known_error": "On alloys and other crystals with few anions or none in our tests, it missed measured formation enthalpies by 0.05 eV per atom and volumes by 1.5% on average. Its competing phases and elements may have used any of our builds. Put on one zero, their energies agreed within 0.13 meV per atom in nine of ten, but about one magnetic run in fifty ended in another state."}, "notes": ["A learned potential took the relaxation's first steps, and DFT finished it. No distortion of lower symmetry was looked for, except any that an order of spins or orbitals brings, so the crystal may be unstable against one.", "The hull is built from a list of measured and predicted phases of these elements, in the same method. Most of those were relaxed by a learned potential and then loosely by DFT, which in a few left the potential's cell as it was.", "In our tests the cohesive energies of 22 transition metals missed by 0.4 eV per atom on average, and a compound carries its elements' errors in proportion.", "The states at the Fermi level are averaged over about 0.1 eV.", "A label such as Pd1 counts that element's sites, in the structure's order.", "The formation energy is relative to double hcp La, fcc Pd (ferromagnetic in r²SCAN, unlike the real metal; the moments lower that metal by about 10 meV per Pd atom) and fcc Ag.", "Our list of phases has no other structure of this formula, so none was compared."], "structure": {"cell": {"a": 6.082, "c": 8.209}, "sites": [["La", "4c", 0, 0.5, 0], ["Pd", "2a", 0, 0, 0], ["Pd", "8f", 0.25, 0.25, 0.25], ["Ag", "2b", 0, 0, 0.5]], "relaxed_in": "r²SCAN", "before_relaxation": {"source": "a calculated one from the Open Quantum Materials Database", "space_group": "I4/mmm", "cell": {"a": 6.096, "c": 8.248}, "sites": [["La", "4c", 0, 0.5, 0], ["Pd", "2a", 0, 0, 0], ["Pd", "8f", 0.25, 0.25, 0.25], ["Ag", "2b", 0, 0, 0.5]]}}, "values": {"formation_energy_eV_per_atom": -0.717, "energy_above_hull_meV_per_atom": 18, "cohesive_energy_eV_per_atom": 4.62, "band_gap_eV": 0.0, "states_at_fermi_level_per_eV_per_atom": 0.15, "unenhanced_sommerfeld_coefficient_mJ_per_K2_per_mol_of_atoms": 0.35, "density_g_per_cm3": 10.04, "volume_Å3_per_atom": 18.98, "magnetic_order": "none", "dimensions_of_bonding": 3, "is_polar": false, "nearest_neighbours_Å": {"La–Pd": 2.97, "Pd–Ag": 2.97, "Pd–Pd": 2.97}, "neighbours": {"La": "10 Pd (8 at 2.97 and 2 at 3.04 Å) and 2 Ag at 3.04 Å [cuboctahedron]", "Pd1": "8 Pd at 2.97 Å and 4 La at 3.04 Å [cuboctahedron]", "Pd2": "4 La at 2.97 Å, 6 Pd (2 at 2.97 and 4 at 3.04 Å) and 2 Ag at 2.97 Å [cuboctahedron]", "Ag": "8 Pd at 2.97 Å and 4 La at 3.04 Å [cuboctahedron]"}, "lowest_mixture_of_other_formulas": [{"formula": "LaPd3", "space_group": "Pm-3m", "share_of_atoms": 0.75, "formation_energy_eV_per_atom": -0.82, "structure_is_from": "the Materials Project"}, {"formula": "LaPdAg", "space_group": "Pnma", "share_of_atoms": 0.188, "formation_energy_eV_per_atom": -0.636, "structure_is_by_analogy": true}, {"formula": "Ag", "share_of_atoms": 0.062}], "energy_above_that_mixture_meV_per_atom": 18}, "notes_on_the_results": {"notes": ["The relaxed crystal is itself among the listed phases, one from OQMD.", "No lower state came from starting with parallel spins."]}, "run_times": {"relaxation_and_ground_state": ["The learned potential PET-MAD, first guess at the structure, which DFT may not use (8 atoms): 11 s on 4 vCPUs (Intel Xeon).", "r²SCAN single point, 5 runs (8 atoms): from 6 s (192 k-points, light settings) to 14 s (600 k-points) on 4 vCPUs (AMD EPYC), summing to 48 s.", "r²SCAN relaxation (8 atoms, 7×7×7 k-mesh, 4 steps): 14 s on 4 vCPUs (AMD EPYC).", "r²SCAN single point with band energies (8 atoms, 7×7×7 k-mesh, bands at 145 k-points): 22 s on 4 vCPUs (AMD EPYC).", "Together these used 6.3 vCPU-minutes."]}}